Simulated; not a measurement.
{"fragment": "AlCl3", "formula": "AlCl3", "covered_by": "CH3*, 12 in the cell, or 8.8 a nm²", "face": "γ-TiAl(110)", "about": "Part of a network of reactions for the thermal atomic layer deposition of TiAl on itself. The slab was cut from the crystal at rev-vdW-DF2's lattice (a = 2.808, c = 4.064 Å), and is 8.4 Å thick, with its lowest 57% of atoms held and Al outermost. Its indices are those of the usual four-atom cell, whose a is √2 times that one. In rev-vdW-DF2 it had the lowest surface energy, by only 1 to 3%, of 8 endings of 5 low-index faces that aren't polar, each in its smallest cell, at chemical potentials midway between those of the film's equilibria with its two neighbouring solids. In rev-vdW-DF2's tests of this slab with Cl, CO and an adatom, a finer k-mesh than the energies' moved an energy of adsorption by up to 0.02 eV (1.3%), a wider cell (where the site was the same) by 0.02 eV (1.4%), and more held layers by 0.09 eV (6.0%), where the percentages are of those energies' mean size. The film is taken to be this form of the crystal, though it may grow in another, or be amorphous. The clean slab has no moment in rev-vdW-DF2, but r²SCAN+rVV10 has a magnetic state that is 5 meV an atom lower, which isn't used.", "method": "Plane-wave PAW DFT in our DFT code. rev-vdW-DF2 made the structures and vibrations, from starts that learned potentials proposed, and r²SCAN+rVV10, optB88-vdW and RPBE are single points on those structures. optB88-vdW is close kin to rev-vdW-DF2, so their agreement shows little. RPBE has no dispersion, so it binds large fragments too weakly, to the slab and to each other. A star marks what is adsorbed. Energies are electronic, with no zero-point energy unless they say so. PET-MAD ran with D3 dispersion. The slab is Al48Ti36, with its lowest 48 atoms held, in a cell of 1.37 nm² by 27.5 Å, with a dipole correction. Its k-mesh is 2×2 shifted for structures and 3×3 for energies, which are extrapolated from a Gaussian smearing of 0.2 eV. Each energy had a search for lower electronic states. rev-vdW-DF2's also tested for a magnet, and the other methods have spin only where it found one. In a bond or a structure the slab's atoms are marked (s) and the layer's (l), and z is from the slab's highest atom under the layer alone. Atoms count as bonded within 1.22 times the sum of their covalent radii plus 0.1 Å, and hollows of different stacking aren't told apart. Wavenumbers are with the slab held still, so by the reduced mass the stretch of a bond to one of its atoms is too low, by up to about half where that atom is much the lighter. The layer is held still too, so the stretch of a heavy atom's bond to one of its light atoms can be several times too low. The layer's copies are spectators, and whatever the equation names is added to them. Every structure has that same count, which stay whole on the slab but are arranged anew, and its energy is taken against the layer alone, as its own search arranged it, which needn't be the lowest way. What is added can squeeze the spectators into the rest of a small cell, which can cost more than on a wide face at this coverage. Only a metal atom that is added, bare or in a complex, may bond to spectators, and not if one of its ligands is their like. Any other bond to one counts as another species, and so as another step. Whether such a layer would form, or last at a process's temperature, isn't tested here.", "the_layer_alone_in_rev-vdW-DF2": {"copies_by_their_bonds": {"C to 1 Al": 10, "C to 1 Al and 2 Ti; H to 1 Ti (×2)": 2}, "it_rebuilds_the_face": "It moves atoms of the slab by up to about 1.5 Å."}, "known_errors": ["Against 9 binding energies of H, O and small molecules on Ru, Rh and Ir, derived from measurements, the mean absolute error was 0.33 eV (29% of the mean size) in rev-vdW-DF2, 0.49 (43%) in r²SCAN+rVV10, 0.33 (29%) in optB88-vdW and 0.29 (25%) in RPBE. In rev-vdW-DF2, all of them were too strong. RPBE's error is mostly that of NH₃ and two alkanes, which it binds too weakly or not at all. In rev-vdW-DF2, 7 differences between them of over 0.2 eV (0.61 on average) were 25% off, and 100% had the right sign. So rev-vdW-DF2 missed our pass mark (0.2 eV and 25%, with differences under 50% off and 85% right in sign). Trends between faces are barely tested. No measured case had a halogen, a precursor or a large ligand, or was on Mo or a compound.", "In all 26 whole reactions that were checked against tabulated enthalpies (of metal halides, carbonyls and RuO₄), all four methods put the way from the gaseous precursor to the film too far uphill, by a mean 1.6 to 1.9 eV a molecule (47% to 57% of the mean size). Their spread doesn't show this error, and how it's shared among the steps is unknown.", "That check is of clean faces. Among spectators only two values were checked, water's binding among O on Ru and CO's barrier to burning among O on Rh (with 0.44 of a layer, against the measured 0.5), and the mean absolute error was 0.18 eV (20% of the mean size) in rev-vdW-DF2, 0.33 (37%) in r²SCAN+rVV10, 0.18 (21%) in optB88-vdW and 0.27 (30%) in RPBE. These are too few for a pass.", "A lower arrangement may exist. A fragment that is no step's reactant has seldom had such a start.", "Of 161 random states and tops on covered faces, a search twice as long from another seed found one lower by over 0.1 eV for 29 (18%), by 1.12 eV at most, and only a higher one for 25. It found one for 1 of the 2 that had none.", "In 14 random cases with no spin in the narrower cells, VASP's r²SCAN+rVV10 gave the saddles' heights over their two ends within 0.008 eV of this program's on average (1.0% of their mean size), and 0.04 eV at worst."], "search": "The learned potential PET-MAD relaxed 112 starts, and then 128 changes to the lowest. The starts brought the free molecule down onto the layer or into a hole in it, or took its poses from the clean face, so a lower form may lie behind a barrier. Some were set aside, as two spectators came within bonding distance (31 starts); a spectator rose out of contact with the slab (12 starts); one of the slab's atoms left its site (6 starts). Another learned potential relaxed the lowest again. DFT relaxed 5 of the proposed structures.", "reaction": "AlCl3(g) → AlCl3*", "its_energy_eV": {"covered": {"rev-vdW-DF2": -1.05, "r²SCAN+rVV10": -1.22, "optB88-vdW": -1.02, "RPBE": 0.83, "range": "2.05 eV, 199% of their mean size (0.20 eV without RPBE)", "signs": "differ, but only by RPBE's"}, "clean": {"rev-vdW-DF2": -2.0, "r²SCAN+rVV10": -2.12, "optB88-vdW": -2.0, "RPBE": -1.22}}, "rise_from_the_clean_face_eV": {"rev-vdW-DF2": 0.95, "r²SCAN+rVV10": 0.91, "optB88-vdW": 0.98, "RPBE": 2.05, "range": "1.14 eV, 93% of their mean size (0.07 eV without RPBE)", "signs": "agree"}, "in_rev-vdW-DF2": {"bonded": "Al to 4 Al and 1 Ti; Cl to 1 Al (×2)", "bonded_on_the_clean_face": "Al to 4 Al and 1 Ti; Cl to 1 Al (×2)", "bonds_to_the_slab_Å": {"Al1–Al(s)": [2.75, 2.81, 2.87, 2.95], "Al1–Ti(s)": [2.77], "Cl2–Al(s)": [2.6], "Cl3–Al(s)": [2.32]}, "own_bonds_Å": {"Al1–Cl2": 2.25, "Al1–Cl3": 2.4, "Al1–Cl4": 2.2}, "bader_charge_e": -1.12, "bader_charges_e": {"Al1": 1.35, "Cl2": -0.83, "Cl3": -0.85, "Cl4": -0.8}, "work_function_eV": {"the_layer_alone": 4.31, "with_it": 4.75}, "to_the_nearest_spectators_Å": ["Cl3–H(l) 2.40", "Cl4–H(l) 2.46", "Cl4–H(l) 2.70"], "structure_Å": "Al1 0.00 0.00 0.78; Cl2 -1.49 -1.31 1.83; Cl3 1.90 -1.22 1.58; Cl4 0.72 1.61 2.09; Ti(s) -0.15 0.07 -1.99; Al(s) 1.83 -1.39 -0.73; Al(s) -2.05 -1.34 -0.71; Al(s) 1.69 1.55 -0.85; Al(s) -2.18 1.50 -0.54; H(l) 4.09 -1.38 0.62; H(l) -0.69 3.58 2.48; H(l) 3.14 1.59 0.87"}, "doubts": ["Some of these results are doubtful; see the notes after them."], "notes_on_the_results": {"doubts": ["AlCl3*, with the layer, moves an atom of the slab by about 1.9 Å, so it doesn't simply lie on the face as that was cut.", "The layer itself may not last. In rev-vdW-DF2 a structure of it in which one of the slab's atoms left its site lay 0.18 eV lower, and was set aside."]}, "run_times": ["a search for a fragment's layers with the learned potential PET-MAD (172 atoms): 9,040 s on 16 vCPUs (AMD EPYC).", "anneals by molecular dynamics, and relaxations with a learned potential, and not DFT (132 atoms): 129 s on one shared H100.", "relaxations with a learned potential, and not DFT, 2 runs (132 to 136 atoms): 2 to 3 s each on one shared H100.", "rev-vdW-DF2 relaxation of a slab in our DFT code, 10 runs (132 to 136 atoms): 113 to 417 s each on 16 vCPUs (AMD EPYC, Intel Xeon).", "rev-vdW-DF2 single point on a slab in our DFT code, with a search for lower electronic states, 7 runs (132 to 136 atoms): 31 to 1,498 s each on 16 vCPUs (AMD EPYC, Intel Xeon).", "a search for a fragment's poses with the learned potential PET-MAD (88 atoms): 583 s on 16 vCPUs (AMD EPYC).", "a search for a fragment's poses among spectators with the learned potential PET-MAD (136 atoms): 2,762 s on 16 vCPUs (Intel Xeon).", "r²SCAN+rVV10 single point on a slab in our DFT code, with a search for lower electronic states, 4 runs (132 to 136 atoms): 318 to 623 s each on 16 vCPUs (AMD EPYC, Intel Xeon).", "optB88-vdW single point on a slab in our DFT code, with a search for lower electronic states, 4 runs (132 to 136 atoms): 51 to 232 s each on 16 vCPUs (AMD EPYC, Intel Xeon).", "RPBE single point on a slab in our DFT code, with a search for lower electronic states, 4 runs (132 to 136 atoms): 41 to 112 s each on 16 vCPUs (AMD EPYC, Intel Xeon).", "rev-vdW-DF2 force constants of an adsorbate by finite differences in our DFT code (136 atoms): 1,262 s on 16 vCPUs (Intel Xeon).", "rev-vdW-DF2 relaxation with a molecule's height held in our DFT code, with the learned potential PET-MAD choosing the steps, 2 runs (136 atoms): 561 to 1,307 s each on 16 vCPUs (Intel Xeon)."]}